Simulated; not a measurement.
{"formula": "Mg3PdAl3Sn2", "space_group": "P-62m", "property": "Mössbauer parameters", "of": {"nucleus": "119Sn"}, "method": {"name": "r²SCAN", "program": "dft", "known_error": "In our tests its isomer shifts missed 27 measured ones by 0.12 mm/s on average, and its splittings were typically a quarter off, and too large for tin(II)."}, "notes": ["The parameters are for atoms at rest. Velocities are for the γ ray of 23.87 keV. The splitting has the sign of eQVzz, for the excited level's tabulated quadrupole moment Q of −132 mb (Stone, IAEA, INDC(NDS)-0833, 2021).", "The isomer shift is against CaSnO₃ or SnO₂, from the density at the nucleus by a straight line that is fitted to the measured shifts of 27 sites. How well it ranks similar crystals hasn't been tested.", "Spin–orbit coupling is left out, which can move the gradients at and beside Sn. In our tests it moved some heavy elements' by next to nothing, and Bi's in Bi₂Se₃ by over half.", "The remaining notes are on the crystal's structure and ground state.", "r²SCAN puts grey tin, the reference for Sn, about 0.1 eV per atom too far below white tin, the metal (against the real difference in Mehl et al., arXiv:2010.07168). So a metal's formation energy can be about 0.1 eV too high for each Sn atom, as our fit to measured intermetallics also finds, with a wide scatter. That changes its energy above the hull only where elemental Sn is a competing phase."], "structure": {"cell": {"a": 7.115, "c": 4.096}, "sites": [["Mg", "3f", 0.376, 0, 0], ["Pd", "1a", 0, 0, 0], ["Al", "3g", 0.772, 0, 0.5], ["Sn", "2d", "1/3", "2/3", 0.5]], "relaxed_in": "r²SCAN", "starting_structure": "a guess, made by putting other elements into a known structure and scaling its cell"}, "values": {"sites": {"Sn": {"isomer_shift_mm_per_s": 1.9, "quadrupole_splitting_mm_per_s": -0.03, "Vzz_1e21_V_per_m2": 0.33, "asymmetry": 0, "Vzz_axis": "along c"}}}, "ground_state": {"method": "r²SCAN", "program": "dft", "energy_above_hull_meV_per_atom": 65, "magnetic_order": "none"}, "notes_on_the_results": {"notes": ["By Löwdin's projections, Sn's valence shell holds 1.47 s and 3.59 p electrons, of which the p orbital along the axis of Vzz holds 1.34 electrons, and the two across it 1.12 each on average. These counts move charge from anions to cations, so they compare only between sites with like neighbours, and to about 0.03 electron. In our tests such counts followed large changes of a gradient, but not always those of about 10%. In a few test crystals an s electron was worth about +3.6 mm/s of shift, and a p electron −0.4."]}, "run_times": {"this_property": ["r²SCAN single point with electric field gradients (9 atoms, 2,880 k-points): 19 s on 16 vCPUs (AMD EPYC).", "r²SCAN single point with electric field gradients (9 atoms, 1,296 k-points): 21 s on 4 vCPUs (AMD EPYC).", "r²SCAN single point (9 atoms, 588 k-points): 20 s on 4 vCPUs (AMD EPYC).", "Together these used 7.8 vCPU-minutes."]}}